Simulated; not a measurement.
{"formula": "C8H12N2S2Zn2", "space_group": "Cmc2_1", "property": "relaxed structure and formation energy", "method": {"name": "r²SCAN+rVV10", "program": "dft", "known_error": "On molecular and organic crystals with hydrogen in our tests, none with a Hubbard U, it put 14 formation energies 0.1 eV per atom below their measured enthalpies, and made volumes 5% too small, on average. Its competing phases and elements may have used any of our builds. Put on one zero, their energies agreed within 0.13 meV per atom in nine of ten, but about one magnetic run in fifty ended in another state."}, "notes": ["The hull is built from a list of measured and predicted phases of these elements, in the same method. Most of those were relaxed by a learned potential and then loosely by DFT, which in a few left the potential's cell as it was.", "The formation energy leaves out zero-point energy, which matters with so much hydrogen, and in our tests those of compounds rich in N–H bonds lay 0.06 to 0.19 eV per atom below their measured enthalpies.", "An organic compound can lie far above the hull and still keep, since its bonds change only over high barriers.", "The groups are judged by their atoms' distances, and leave out bonds to metals.", "A label such as H1 counts that element's sites, in the structure's order.", "Our list of phases has no other structure of this formula, so none was compared.", "The gap in r²SCAN+rVV10 is typically 20 to 30% too narrow, by our tests."], "values": {"formation_energy_eV_per_atom": -0.241, "energy_above_hull_meV_per_atom": 95, "cohesive_energy_eV_per_atom": 4.43, "band_gap_eV": 3.44, "gap_is_direct": false, "least_direct_gap_eV": 3.52, "density_g_per_cm3": 2.24, "volume_Å3_per_atom": 9.45, "magnetic_order": "none", "covalent_groups_of_non_metals_per_formula_unit": {"C8H12N2": 1}, "dimensions_of_bonding": 3, "is_polar": true, "nearest_neighbours_Å": {"N–H": 1.02, "H–C": 1.08, "C–C": 1.39, "N–Zn": 2.1, "Zn–S": 2.3}, "neighbours": {"N": "2 H at 1.02 Å (107° apart), 1 C at 1.47 Å and 1 Zn at 2.10 Å (C–N–Zn 111°)", "H1, H2, H3, H4 and H5": "1 C at 1.08 to 1.10 Å", "H6": "1 N at 1.02 Å, facing 1 S at 2.36 Å (N–H···S 159°)", "H7": "1 N at 1.02 Å, facing 1 S at 2.74 Å (N–H···S 151°)", "Zn": "1 N at 2.10 Å and 3 S (1 at 2.30, 1 at 2.32 and 1 at 2.34 Å) [ZnNS₃ tetrahedron, angles 97 to 116°]", "C1, C2 and C3": "1 H at 1.08 to 1.09 Å and 2 C at 1.39 Å (C–C–C 120 to 122°)", "C4": "3 C (2 at 1.39 and 1 at 1.51 Å)", "C5": "2 H at 1.09 and 1.10 Å (106° apart), 1 N at 1.47 Å and 1 C at 1.51 Å (N–C–C 118°)", "S": "3 Zn (1 at 2.30, 1 at 2.32 and 1 at 2.34 Å)"}, "shortest_distances_of_other_pairs_Å": {"Zn–Zn": 3.57}, "lowest_mixture_of_other_formulas": [{"formula": "NH3", "space_group": "P2_13", "share_of_atoms": 0.308, "formation_energy_eV_per_atom": -0.365, "structure_is_from": "the Materials Project"}, {"formula": "CH4", "space_group": "I-43m", "share_of_atoms": 0.288, "formation_energy_eV_per_atom": -0.258, "structure_is_from": "the Materials Project"}, {"formula": "C", "share_of_atoms": 0.25}, {"formula": "ZnS", "space_group": "F-43m", "share_of_atoms": 0.154, "formation_energy_eV_per_atom": -0.973, "structure_is_from": "the Materials Project"}], "energy_above_that_mixture_meV_per_atom": 95}, "measured": ["Measured at 293 K: a = 24.776 Å, b = 6.609 Å and c = 6.219 Å (Luberda-Durnaś et al., Journal of Solid State Chemistry, 2016; COD 1561504). The relaxed volume is 3.5% smaller. In the measured cell, the relaxed fractional coordinates put every atom but H within 0.24 Å of its measured place, and every H within 0.31 Å. A measured place of H is often rough, above all where it was found with X-rays, which hardly see H and put it too near the atom that it is bonded to. One Zn atom's nearest N in the measured crystal lies at 2.35 Å, and in the relaxed one those two lie 2.11 Å apart. Either the calculation or the measurement may be at fault, since published coordinates are often much less sure than the cell.", "Measured: volume 9.79 Å³/atom (293 K, diffraction)."], "structure": {"cell": {"a": 24.661, "b": 6.468, "c": 6.16}, "sites": [["N", "8b", 0.1507, 0.2172, 0], ["H", "4a", 0, 0.1113, 0.5289], ["H", "4a", 0, 0.3711, 0.7769], ["H", "8b", 0.0868, 0.1691, 0.3414], ["H", "8b", 0.0953, 0.2656, 0.7501], ["H", "8b", 0.1082, 0.4802, 0.9147], ["H", "8b", 0.157, 0.2476, 0.1613], ["H", "8b", 0.1509, 0.0602, 0.9833], ["Zn", "8b", 0.2193, 0.3541, 0.8559], ["C", "4a", 0, 0.1675, 0.3635], ["C", "4a", 0, 0.3136, 0.9427], ["C", "8b", 0.049, 0.2005, 0.2572], ["C", "8b", 0.0494, 0.2737, 0.0444], ["C", "8b", 0.1008, 0.3131, 0.9192], ["S", "8b", 0.2048, 0.3105, 0.4867]], "relaxed_in": "r²SCAN+rVV10", "before_relaxation": {"source": "a measured one from the Crystallography Open Database", "space_group": "Cmc2_1", "cell": {"a": 24.776, "b": 6.609, "c": 6.219}, "sites": [["N", "8b", 0.1463, 0.1996, 0], ["H", "4a", 0, 0.1366, 0.4751], ["H", "4a", 0, 0.3439, 0.7511], ["H", "8b", 0.0823, 0.1881, 0.2939], ["H", "8b", 0.1004, 0.2529, 0.7424], ["H", "8b", 0.111, 0.4469, 0.8812], ["H", "8b", 0.1454, 0.2323, 0.1354], ["H", "8b", 0.1458, 0.0719, 0.9657], ["Zn", "8b", 0.2205, 0.3575, 0.8342], ["C", "4a", 0, 0.1787, 0.3273], ["C", "4a", 0, 0.3013, 0.8987], ["C", "8b", 0.0487, 0.2092, 0.2201], ["C", "8b", 0.0487, 0.2704, 0.0059], ["C", "8b", 0.1031, 0.3047, 0.8862], ["S", "8b", 0.2089, 0.318, 0.4642]]}}, "notes_on_the_results": {"notes": ["DFT reaches this structure both by itself and after a learned potential has taken the relaxation's first steps. No distortion of lower symmetry was looked for, except any that an order of spins or orbitals brings, so the crystal may be unstable against one.", "Through its 1 N and 3 S, Zn shares corners with 6 Zn (Zn–S–Zn 101 to 106°). That count leaves out C.", "The formation energy is relative to N₂ molecules, H₂ molecules, hcp Zn, graphite and orthorhombic S₈.", "The relaxed crystal is itself among the listed phases, and the Materials Project or the COD lists a sample in its space group.", "No moments survive from a start with parallel spins.", "The band gap is indirect, from the zone-boundary point k = (1, 0, 0) to the zone-boundary point k = (0.5, 0.5, 0.5). The least direct gap lies at the zone-boundary point k = (1, 0, 0). Here k is in the reciprocal axes of the conventional cell."]}, "run_times": {"relaxation_and_ground_state": ["The learned potential PET-MAD, first guess at the structure, which DFT may not use (52 atoms): 27 s on 4 vCPUs (AMD EPYC).", "r²SCAN+rVV10 single point, 3 runs (52 atoms): from 17 s to 19 s (both of those: 24 k-points, spin-polarised) on 16 vCPUs (AMD EPYC), summing to 54 s.", "r²SCAN+rVV10 relaxation, 2 runs (52 atoms, 9 steps): 20 s (24 k-points) and 21 s (12 k-points) on 16 vCPUs (AMD EPYC).", "r²SCAN+rVV10 single point with band energies, 3 runs (52 atoms, 24 k-points): from 12 s (bands at 9 k-points) to 24 s (bands at 44 k-points) on 16 vCPUs (AMD EPYC), summing to 52 s.", "Together these used 41 vCPU-minutes."]}}